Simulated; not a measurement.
{"material": "amorphous SiO₂/largely crystalline HfO₂ with an oxide layer of 50% Pb and 50% Sr", "family": "dipole layers between amorphous silica and largely crystalline hafnia", "design": {"dopant": "Sr", "codopant": "Pb", "share": 50}, "added_cations_1e14_per_cm2": {"Pb": 3.63, "Sr": 3.63}, "method": "Learned potentials made this structure. NEP89 quenched the two films, and PET-MAD relaxed them, and then, with every mass set to 25 u, melted the middle of the stack at 5000 K, held it at 3200 K for 4.5 ps, cooled it to 1400 K in 9 ps and then to 100 K, and relaxed it. r²SCAN at 500 eV (PAW, Γ point, dipole correction) then relaxed it for up to 12 steps, towards 0.12 eV/Å. Atoms tagged 0 stayed where the potentials put them, and those tagged 2 moved as one body. The undoped stacks' and crystalline oxides' values were calculated beforehand in the DFT code, with the same PAW files. A threshold shift is the vacuum step of a blank, which is the same stack with a layer of HfO₂, less this stack's.", "check_against_measurements": "This method missed its check: for six elements, differences between mean shifts were 0.32 V off, where 0.25 was allowed and predicting no change gives 0.44. That supports a large change's direction, and not its size. The other quantities are unchecked. No measured shift was compared for Pb. Measured with Sr alone, in other stacks: the most negative of five caps of unknown dose (Kirsch et al., Applied Physics Letters, 2008), whose shifts were 0.25 to 0.6 V in size (Sivasubramani et al., VLSI Symposium 2007).", "limits": "There is no silicon channel, gate metal or fixed charge, and the layer was put at the interface by hand. The potentials have no explicit long-range electrostatics. PET-MAD's energies favour large dipoles more than r²SCAN's do, so it probably exaggerates differences between layers. The slab's free faces can set its gap. The melt's height is fixed by an assumed volume for each oxide, which the added thickness mostly repeats.", "note": "This is one small glass. Its step scatters from glass to glass by 0.6 to 1.2 V, depending on the layer, so only the mean of many is a prediction. A state's shares are as the DFT code divides it among the atoms, and another division would give other shares.", "zero_of_the_shifts": "The blank only adds HfO₂ to HfO₂, which should shift nothing, yet its vacuum step lies 0.26 ± 0.05 V from that of the stack with no layer, for an unknown cause. So the zero of these shifts is unsure by about that much, and those from the blank were mostly more negative than the measured ones.", "threshold_shift_of_all_cells_V": {"mean": -1.064, "standard_error": 0.081, "cells": 126, "mean_from_the_stack_with_no_layer": -0.791}, "r2SCAN": {"vacuum_step_hafnia_less_silica_eV": -0.468, "slab_gap_eV": 3.617, "highest_filled_state_shares": {"O": 0.95, "Si": 0.0, "Hf": 0.05, "Pb": 0.0, "Sr": 0.0}, "lowest_empty_state_shares": {"O": 0.4, "Si": 0.02, "Hf": 0.02, "Pb": 0.52, "Sr": 0.04}, "threshold_shift_V": -0.623, "largest_force_left_eV_per_angstrom": 0.105, "dopants": {"Pb": {"effective_coordination_number": 2.71, "oxygen_bond_angstrom": 2.309, "share_of_its_oxygens_on_Si": 0.44, "share_of_its_oxygens_on_Hf": 0.56}, "Sr": {"effective_coordination_number": 5.64, "oxygen_bond_angstrom": 2.579, "share_of_its_oxygens_on_Si": 0.11, "share_of_its_oxygens_on_Hf": 0.95}}, "Si_O_Si_bridges": 43, "oxygens_on_one_Si": 10, "O_O_bonds": 0}, "structure_from_the_learned_potentials": {"cell_angstrom": [10.5, 10.5, 29.0], "elements": "O O O Si O O Si Si O O O O O O Si O O Si Si O O O Si O O Si Si Si Si O O O Si Si O O O O O O O O O Si O Si O O O O O O Si Si Si O Si O Si O Si O O Si O Si Si O O O O O O O Hf Hf O O O Hf O O O Hf O Hf Hf O O O O Hf O Hf O O Hf O Hf O Hf O O Hf O Hf O O O O O O Hf O O O O Hf Hf Hf O O O O O Hf O Hf O O O Hf Hf Hf O O Hf O Hf O O O O O Pb O O Sr O Sr Pb O O O Pb O Sr Sr O Pb", "tags": "0101010001001100011110011111000000101000011100110011001110000000111100112121111221111222211111112111122221221222211122112221111212112112212211211111111111111111", "positions_angstrom": [[1.491, 1.993, 8.626], [2.301, 4.33, 10.017], [9.067, 2.102, 5.12], [4.684, 8.788, 11.817], [9.126, 8.83, 7.278], [3.002, 5.798, 12.206], [10.117, 4.784, 8.002], [3.852, 3.66, 6.289], [1.049, 8.034, 7.344], [5.838, 10.009, 11.766], [8.272, 7.332, 5.277], [5.706, 0.946, 7.847], [3.62, 5.889, 14.834], [0.424, 10.094, 8.817], [5.2, 6.271, 6.904], [8.322, 10.027, 5.082], [3.523, 3.583, 7.849], [0.959, 0.84, 9.676], [2.394, 5.778, 13.762], [1.461, 7.068, 14.098], [7.57, 8.121, 11.076], [2.605, 4.09, 5.377], [10.39, 8.672, 8.28], [2.168, 0.4, 10.677], [9.973, 8.143, 12.116], [9.837, 0.718, 12.168], [7.276, 9.711, 11.048], [9.915, 4.921, 11.103], [1.323, 4.971, 5.751], [8.034, 4.657, 5.474], [4.728, 7.453, 5.898], [4.507, 6.543, 8.351], [7.152, 0.854, 8.598], [3.943, 8.838, 6.193], [2.497, 7.035, 9.788], [4.949, 4.838, 6.199], [9.943, 4.434, 9.549], [9.481, 3.463, 7.298], [6.614, 1.457, 5.401], [8.233, 0.871, 7.379], [0.058, 4.29, 5.012], [7.18, 2.065, 9.674], [1.571, 4.408, 14.014], [3.725, 7.798, 9.022], [1.112, 4.947, 7.379], [1.286, 8.006, 5.732], [10.292, 1.322, 10.722], [3.962, 2.338, 10.012], [4.82, 10.1, 5.767], [6.773, 6.34, 7.165], [5.834, 4.433, 11.31], [9.835, 7.801, 9.524], [9.26, 3.594, 5.68], [5.319, 1.043, 6.257], [2.783, 3.013, 9.165], [4.569, 8.453, 10.224], [2.281, 0.12, 12.282], [9.29, 6.03, 7.362], [9.034, 8.709, 5.653], [0.013, 8.662, 5.004], [8.076, 6.075, 6.281], [2.578, 8.879, 5.343], [1.52, 6.485, 5.254], [8.101, 0.973, 5.756], [3.258, 9.325, 12.393], [2.21, 5.761, 10.78], [9.099, 7.549, 10.95], [0.676, 5.914, 11.236], [3.565, 8.89, 7.772], [4.25, 2.17, 5.861], [2.965, 1.298, 13.159], [8.437, 10.41, 11.934], [6.9, 5.396, 23.29], [1.79, 4.026, 19.891], [4.188, 5.634, 23.39], [2.989, 8.538, 19.282], [1.48, 9.337, 18.215], [2.823, 6.645, 17.627], [9.494, 1.631, 13.406], [4.305, 1.731, 23.429], [8.212, 0.282, 23.432], [0.478, 1.948, 15.62], [6.846, 4.238, 19.97], [6.2, 8.479, 18.791], [7.232, 6.561, 18.905], [6.97, 7.324, 22.604], [1.406, 3.59, 21.821], [5.266, 7.346, 23.823], [10.486, 3.514, 23.409], [6.861, 10.216, 19.521], [1.893, 6.931, 20.159], [10.422, 3.282, 14.169], [9.139, 3.822, 18.577], [1.414, 5.651, 18.58], [8.218, 1.416, 21.139], [0.689, 10.32, 12.724], [9.562, 9.104, 23.225], [4.246, 3.142, 15.399], [5.354, 5.371, 19.061], [1.787, 4.138, 17.25], [9.592, 2.63, 17.08], [8.029, 8.082, 23.996], [8.315, 6.207, 21.459], [9.178, 5.133, 22.984], [5.695, 1.98, 21.996], [2.332, 2.398, 18.689], [2.719, 2.14, 22.348], [4.898, 5.421, 21.575], [8.218, 1.223, 17.192], [2.334, 5.046, 22.827], [2.983, 0.023, 23.589], [8.487, 9.037, 21.515], [6.39, 3.902, 21.842], [10.288, 9.664, 15.564], [3.188, 9.269, 21.204], [2.456, 0.982, 20.012], [10.261, 6.793, 23.47], [4.178, 8.96, 23.059], [10.468, 8.327, 14.034], [3.742, 1.22, 15.169], [4.635, 3.681, 23.904], [5.496, 0.041, 23.55], [8.023, 3.321, 22.888], [4.702, 7.203, 19.485], [10.055, 6.359, 18.426], [8.759, 5.445, 19.638], [4.471, 9.371, 18.183], [9.39, 1.826, 22.766], [5.431, 0.346, 15.536], [0.21, 0.376, 23.377], [2.592, 9.995, 15.345], [1.2, 0.087, 16.64], [6.832, 0.141, 21.924], [3.693, 4.655, 16.492], [4.11, 3.823, 18.526], [2.881, 7.374, 23.285], [1.692, 0.244, 21.856], [0.474, 1.551, 18.162], [1.298, 6.851, 22.078], [5.803, 8.795, 21.656], [0.331, 1.806, 21.286], [10.451, 5.141, 21.312], [0.84, 8.82, 22.192], [5.47, 5.531, 17.067], [6.38, 4.058, 9.242], [8.8, 7.606, 14.634], [9.2, 3.98, 15.548], [7.8, 9.995, 15.358], [9.789, 3.913, 12.289], [4.205, 8.205, 15.856], [6.544, 5.898, 12.802], [2.953, 1.382, 17.053], [6.756, 8.439, 16.919], [8.649, 5.971, 11.122], [5.95, 1.195, 17.911], [7.325, 10.014, 9.47], [9.335, 0.147, 19.526], [8.011, 6.273, 16.439], [5.206, 7.663, 12.813], [5.086, 2.323, 11.851]]}, "structure_after_r2SCAN": {"cell_angstrom": [10.5, 10.5, 29.0], "elements": "O O O Si O O Si Si O O O O O O Si O O Si Si O O O Si O O Si Si Si Si O O O Si Si O O O O O O O O O Si O Si O O O O O O Si Si Si O Si O Si O Si O O Si O Si Si O O O O O O O Hf Hf O O O Hf O O O Hf O Hf Hf O O O O Hf O Hf O O Hf O Hf O Hf O O Hf O Hf O O O O O O Hf O O O O Hf Hf Hf O O O O O Hf O Hf O O O Hf Hf Hf O O Hf O Hf O O O O O Pb O O Sr O Sr Pb O O O Pb O Sr Sr O Pb", "tags": "0101010001001100011110011111000000101000011100110011001110000000111100112121111221111222211111112111122221221222211122112221111212112112212211211111111111111111", "positions_angstrom": [[1.491, 1.993, 8.626], [2.251, 4.346, 9.941], [9.067, 2.102, 5.12], [4.719, 8.76, 11.788], [9.126, 8.83, 7.278], [3.123, 5.842, 12.012], [10.117, 4.784, 8.002], [3.852, 3.66, 6.289], [1.049, 8.034, 7.344], [5.845, 9.998, 11.695], [8.272, 7.332, 5.277], [5.706, 0.946, 7.847], [3.879, 5.743, 14.534], [0.396, 10.103, 8.788], [5.2, 6.271, 6.904], [8.322, 10.027, 5.082], [3.523, 3.583, 7.849], [0.958, 0.831, 9.643], [2.566, 5.697, 13.573], [1.646, 6.959, 14.008], [7.601, 8.116, 11.064], [2.605, 4.09, 5.377], [10.39, 8.672, 8.28], [2.209, 0.362, 10.565], [10.075, 8.235, 11.989], [9.858, 0.705, 12.125], [7.295, 9.697, 11.005], [9.939, 4.925, 11.099], [1.323, 4.971, 5.751], [8.034, 4.657, 5.474], [4.728, 7.453, 5.898], [4.507, 6.543, 8.351], [7.152, 0.854, 8.598], [3.943, 8.838, 6.193], [2.436, 7.07, 9.693], [4.949, 4.838, 6.199], [9.946, 4.465, 9.544], [9.481, 3.463, 7.298], [6.614, 1.457, 5.401], [8.233, 0.871, 7.379], [0.058, 4.29, 5.012], [7.155, 2.041, 9.691], [1.768, 4.311, 13.774], [3.72, 7.796, 9.005], [1.112, 4.947, 7.379], [1.286, 8.006, 5.732], [10.314, 1.33, 10.69], [4.015, 2.44, 10.02], [4.82, 10.1, 5.767], [6.773, 6.34, 7.165], [5.829, 4.416, 11.335], [9.839, 7.754, 9.484], [9.26, 3.594, 5.68], [5.319, 1.043, 6.257], [2.777, 3.013, 9.163], [4.61, 8.362, 10.214], [2.321, 0.089, 12.168], [9.29, 6.03, 7.362], [9.034, 8.709, 5.653], [0.013, 8.662, 5.004], [8.076, 6.075, 6.281], [2.578, 8.879, 5.343], [1.52, 6.485, 5.254], [8.101, 0.973, 5.756], [3.26, 9.27, 12.283], [2.203, 5.785, 10.681], [9.128, 7.547, 10.933], [0.707, 5.914, 11.248], [3.565, 8.89, 7.772], [4.25, 2.17, 5.861], [3.059, 1.278, 12.971], [8.449, 10.408, 11.883], [7.056, 5.222, 22.944], [1.989, 3.889, 19.562], [4.344, 5.459, 23.044], [3.15, 8.343, 18.952], [1.635, 9.174, 17.933], [2.974, 6.482, 17.281], [9.484, 1.601, 13.364], [4.461, 1.556, 23.083], [8.368, 0.107, 23.086], [0.676, 1.82, 15.383], [7.025, 4.06, 19.623], [6.351, 8.314, 18.487], [7.389, 6.405, 18.602], [7.126, 7.149, 22.257], [1.562, 3.415, 21.474], [5.422, 7.172, 23.476], [10.642, 3.339, 23.063], [7.002, 10.054, 19.22], [2.017, 6.762, 19.801], [10.6, 3.208, 14.036], [9.423, 3.578, 18.428], [1.563, 5.483, 18.225], [8.377, 1.24, 20.796], [0.746, 10.355, 12.648], [9.718, 8.929, 22.879], [4.458, 3.005, 15.042], [5.539, 5.21, 18.746], [1.982, 3.968, 16.919], [9.77, 2.463, 16.874], [8.185, 7.907, 23.65], [8.471, 6.032, 21.112], [9.334, 4.958, 22.637], [5.851, 1.805, 21.65], [2.53, 2.256, 18.401], [2.875, 1.965, 22.001], [5.054, 5.246, 21.229], [8.361, 1.09, 16.945], [2.49, 4.871, 22.48], [3.139, -0.152, 23.243], [8.643, 8.862, 21.168], [6.546, 3.727, 21.495], [10.406, 9.546, 15.39], [3.338, 9.087, 20.851], [2.686, 0.854, 19.703], [10.417, 6.618, 23.123], [4.334, 8.786, 22.713], [10.644, 8.22, 13.892], [3.923, 1.076, 14.935], [4.791, 3.506, 23.558], [5.652, -0.134, 23.203], [8.179, 3.146, 22.542], [4.852, 7.028, 19.158], [10.182, 6.15, 18.045], [8.93, 5.259, 19.327], [4.634, 9.206, 17.866], [9.546, 1.651, 22.42], [5.598, 0.185, 15.232], [0.366, 0.201, 23.03], [2.732, 9.869, 15.043], [1.38, -0.049, 16.384], [6.988, -0.034, 21.577], [3.887, 4.483, 16.19], [4.304, 3.651, 18.188], [3.037, 7.199, 22.939], [1.848, 0.069, 21.51], [0.672, 1.369, 17.891], [1.454, 6.676, 21.732], [5.959, 8.62, 21.31], [0.491, 1.632, 20.936], [10.604, 4.967, 20.962], [0.996, 8.645, 21.846], [5.657, 5.373, 16.748], [6.128, 3.946, 9.235], [8.987, 7.444, 14.388], [9.413, 3.904, 15.421], [7.94, 9.922, 15.08], [9.848, 3.853, 12.226], [4.394, 8.08, 15.521], [6.49, 5.822, 12.862], [3.158, 1.235, 16.778], [6.949, 8.318, 16.632], [8.695, 5.983, 11.19], [6.092, 1.044, 17.692], [7.341, 9.989, 9.425], [9.493, -0.056, 19.213], [8.197, 6.144, 16.179], [5.264, 7.712, 12.853], [5.178, 2.292, 11.909]]}, "run_times": ["melt and quench of 2 cells with the learned potential PET-MAD, 64 runs (160 atoms): 3,573 to 6,079 s each on 4 vCPUs (AMD EPYC, Intel Xeon).", "r²SCAN relaxation, 128 runs (160 atoms): 104 to 586 s each on 16 vCPUs (AMD EPYC, Intel Xeon).", "HSE06 single point, 4 runs (160 atoms): 405 to 635 s each on 16 vCPUs (AMD EPYC)."]}